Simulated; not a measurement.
{"formula": "Sr2CaBiO6", "space_group": "P2_1/c", "property": "Bader charges", "method": {"name": "r²SCAN, with Bader's analysis of the density", "program": "our DFT code", "known_error": "In our tests on over 100 crystals, our DFT code's and VASP's mean charges of an element differed by 0.01 e in the median, and by about 0.3 e at most, in perchlorates, where our DFT code's match a calculation with all the electrons."}, "notes": ["Sites are numbered by element in the order of the structure's list, and are given only where an element's atoms differ by 0.05 e or more.", "A Bader charge is not an oxidation state: in a salt it's usually smaller, and in an alloy it also counts how the atoms share the space.", "Our own script averages the atoms' charges, and gives any maximum of the density on a bond between two like atoms of a non-metal or metalloid to those atoms.", "Electrons between the atoms, as in an electride, count as an atom's unless the density has a maximum there.", "The values leave out spin–orbit coupling.", "The remaining notes are on the crystal's structure and ground state.", "r²SCAN can give a metal moments that are too large, or that the real one lacks, and can choose the wrong order."], "caution": "The crystal's structure or ground state is in some doubt; see the notes after the results.", "structure": {"cell": {"a": 5.906, "b": 6.092, "c": 10.227, "beta": 124.63}, "sites": [["Sr", "4e", 0.2287, 0.051, 0.746], ["Ca", "2a", 0, 0, 0], ["Bi", "2d", 0.5, 0, 0.5], ["O", "4e", 0.1694, 0.1948, 0.4518], ["O", "4e", 0.2477, 0.7222, 0.4395], ["O", "4e", 0.3659, 0.041, 0.2627]], "relaxed_in": "r²SCAN", "starting_structure": "a calculated one from the Alexandria database"}, "values": {"mean_charges_e": {"Sr": 1.63, "Ca": 1.58, "Bi": 2.6, "O": -1.24}, "charges_of_unlike_sites_e": {"O1": -1.28, "O2": -1.22, "O3": -1.22}, "mean_basin_volumes_Å3": {"Sr": 17.1, "Ca": 11.3, "Bi": 12.2, "O": 15.6}}, "ground_state": {"method": "r²SCAN", "program": "our DFT code", "energy_above_hull_meV_per_atom": 76, "magnetic_order": "ferromagnetic"}, "notes_on_the_results": {"notes": ["The remaining notes are on the crystal's structure and ground state.", "The crystal's carriers and moments are those of holes in its anions' p bands. A functional without exact exchange spreads such holes too far, and so can a hybrid on the same symmetric structure. A real crystal would probably trap them, on single anions or in bonds between two, and not be a magnetic metal."]}, "run_times": {"this_property": ["Our DFT code, r²SCAN single point with Bader charges (20 atoms, 294 k-points, spin-polarised): 61 s on 16 vCPUs (AMD EPYC)."]}}